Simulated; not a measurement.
{"formula": "Ag4TeO5", "space_group": "I4/m", "property": "refractive index and optical absorption", "method": {"name": "r²SCAN by independent particles, moved to HSE06's gap, without excitons, local fields, phonons or spin–orbit coupling", "program": "dft", "known_error": "In our tests on 54 crystals with direct gaps over 1.2 eV, it missed the refractive index measured below the gap by 3% on average, while Abbe numbers were about a quarter too high, and absorption near the edge was often only half the measured."}, "notes": ["The onsets share the error of HSE06's gap. In our tests on 80 compounds of Cu or Ag, HSE06 missed the measured gap by 0.35 eV on average, and was usually too narrow.", "The remaining notes are on the crystal's structure and ground state.", "r²SCAN puts Cu's and Ag's filled d levels too high, so such a compound's gap is typically 0.8 to 1.5 eV too narrow, and can close."], "caution": "Some of these results are doubtful; see the notes after them.", "structure": {"cell": {"a": 8.395, "c": 3.902}, "sites": [["Ag", "8h", 0.1421, 0.3822, 0], ["Te", "2a", 0, 0, 0], ["O", "2b", 0, 0, 0.5], ["O", "8h", 0.0848, 0.7866, 0]], "relaxed_in": "r²SCAN", "starting_structure": "a calculated one from the Alexandria database"}, "values": {"refractive_index_at_long_wavelengths": 2.67, "electronic_permittivity": 7.12, "refractive_index_at_589_nm": 2.66, "refractive_index_at_589_nm_by_polarisation": {"across c": 2.87, "along c": 2.25}, "birefringence_at_long_wavelengths": 0.009, "birefringence_at_589_nm": 0.616, "abbe_number": null, "onset_of_direct_absorption_at_1_per_μm_eV": 1.01, "onset_above_band_gap_eV": 0.14, "onset_of_direct_absorption_at_10_per_μm_eV": 1.68, "direct_absorption_at_589_nm_per_μm": 21, "efficiency_of_an_ideal_solar_cell_0.5_μm_thick_by_direct_absorption_percent": 25.3}, "ground_state": {"method": "r²SCAN", "program": "dft", "energy_above_hull_meV_per_atom": 18, "magnetic_order": "none"}, "notes_on_the_results": {"notes": ["Every transition is moved up by 0.73 eV, which makes the least direct gap 1.01 eV, as in HSE06. The band gap in HSE06 is 0.87 eV, and without phonons nothing is absorbed between the two.", "The transition across r²SCAN's least direct gap, at Γ, is weak: its Kane energy 2|p|²/m is 0.50 eV, as a mean over polarisations (0.00 across c and 1.5 along c). No transition at that point up to 3.0 eV higher has a mean Kane energy of 1 eV.", "Some polarisation reaches 1 per μm at 1.01 eV, and at 1.28 eV all of them do, a spread of 0.27 eV. By axis, it is first reached at 1.28 eV across c and 1.01 eV along c.", "Up to 8 eV, the mean ε₂, smoothed by 0.1 eV, has peaks of 4.9 at 2.1 eV, 3.7 at 4.2 eV and 3.5 at 6.3 eV.", "Light of 589 nm lies above the direct gap, so the index there is the real part of a complex one, which we haven't tested and which can change fast with the wavelength. The mean index doesn't rise from 656 nm to 486, where it is 2.85 and 2.34, so it has no Abbe number.", "Sunlight (AM1.5G) offers 52.1 mA/cm² above the band gap of 0.87 eV, of which a film 500 nm thick on a mirror, with no reflection at its front, absorbs 47.2 by direct transitions. With only the radiative loss of a perfect absorber with that gap, a film's efficiency would be 25.3%. That is as uncertain as the absorption near the edge.", "The shift exceeds the gap that it corrects, so the strength of the absorption near the edge is uncertain. If p, d or f levels of Te form a band edge, spin–orbit coupling mixes them, which can brighten a weak or forbidden transition, though not one that parity forbids, and can shrink the spread between polarisations.", "The remaining notes are on the crystal's structure and ground state.", "The crystal's relaxation began in space group I4 with 10 atoms in the primitive cell, and ended within 0.03 Å of the higher symmetry of space group I4/m.", "Another structure of this formula, one from the Materials Project in space group C2/c, lies 8 meV per atom below the crystal."]}, "run_times": {"this_property": ["HSE06 single point with band energies (10 atoms, 192 k-points, bands at 1 k-point): 26 s on 16 vCPUs (AMD EPYC).", "HSE06 single point (10 atoms, 192 k-points): 26 s on 16 vCPUs (AMD EPYC).", "r²SCAN single point with independent-particle optics (10 atoms, 320 k-points, 80-point k-mesh for the optics, 92 bands, k·p interpolation between the k-points): 31 s on 4 vCPUs (AMD EPYC).", "r²SCAN single point with independent-particle optics (10 atoms, 320 k-points, 1 k-point for the optics, 13 empty bands): 17 s on 4 vCPUs (AMD EPYC).", "Together these used 17 vCPU-minutes."]}}